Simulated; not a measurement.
{"formula": "LaCu2In5", "space_group": "Immm", "property": "relaxed structure and formation energy", "method": {"name": "r²SCAN", "program": "dft", "known_error": "On alloys and other crystals with few anions or none in our tests, it missed measured formation enthalpies by 0.05 eV per atom and volumes by 1.5% on average. Its competing phases and elements may have used any of our builds. Put on one zero, their energies agreed within 0.13 meV per atom in nine of ten, but about one magnetic run in fifty ended in another state."}, "notes": ["A learned potential took the relaxation's first steps, and DFT finished it. No distortion of lower symmetry was looked for, except any that an order of spins or orbitals brings, so the crystal may be unstable against one.", "The hull is built from a list of measured and predicted phases of these elements, in the same method. Most of those were relaxed by a learned potential and then loosely by DFT, which in a few left the potential's cell as it was.", "In our tests the cohesive energies of 22 transition metals missed by 0.4 eV per atom on average, and a compound carries its elements' errors in proportion.", "The states at the Fermi level are averaged over about 0.1 eV.", "A label such as In1 counts that element's sites, in the structure's order.", "The formation energy is relative to double hcp La, fcc Cu and tetragonal In.", "Our list of phases has no other structure of this formula, so none was compared."], "values": {"formation_energy_eV_per_atom": -0.287, "energy_above_hull_meV_per_atom": 48, "cohesive_energy_eV_per_atom": 3.25, "band_gap_eV": 0.0, "states_at_fermi_level_per_eV_per_atom": 0.29, "unenhanced_sommerfeld_coefficient_mJ_per_K2_per_mol_of_atoms": 0.68, "density_g_per_cm3": 7.81, "volume_Å3_per_atom": 22.33, "magnetic_order": "none", "dimensions_of_bonding": 3, "is_polar": false, "nearest_neighbours_Å": {"Cu–In": 2.58, "La–Cu": 3.46}, "neighbours": {"La": "4 Cu at 3.46 Å and 14 In (8 at 3.58, 2 at 3.85 and 4 at 4.01 Å)", "Cu": "7 In (2 at 2.58, 1 at 2.63 and 4 at 2.84 Å) and 2 La at 3.46 Å", "In1": "2 Cu at 2.63 Å (180° apart), 8 In at 3.10 Å and 2 La at 3.85 Å", "In2": "3 Cu (1 at 2.58 and 2 at 2.84 Å), 6 In at 3.03 to 3.23 Å and 3 La (2 at 3.58 and 1 at 4.01 Å)"}, "lowest_mixture_of_other_formulas": [{"formula": "LaCuIn3", "space_group": "I4mm", "share_of_atoms": 0.625, "formation_energy_eV_per_atom": -0.489, "structure_is_by_analogy": true}, {"formula": "CuIn2", "space_group": "Fm-3m", "share_of_atoms": 0.375, "formation_energy_eV_per_atom": -0.078, "structure_is_by_analogy": true}], "energy_above_that_mixture_meV_per_atom": 48}, "structure": {"cell": {"a": 4.356, "b": 7.707, "c": 10.642}, "sites": [["La", "2a", 0, 0, 0], ["Cu", "4j", 0.5, 0, 0.253], ["In", "2d", 0.5, 0, 0.5], ["In", "8l", 0, 0.1963, 0.3485]], "relaxed_in": "r²SCAN", "before_relaxation": {"source": "a calculated one from the Alexandria database", "space_group": "Immm", "cell": {"a": 4.387, "b": 7.812, "c": 10.774}, "sites": [["La", "2a", 0, 0, 0], ["Cu", "4j", 0.5, 0, 0.252], ["In", "2d", 0.5, 0, 0.5], ["In", "8l", 0, 0.1976, 0.3495]]}}, "notes_on_the_results": {"notes": ["No lower state came from starting with parallel or opposed spins.", "Its electrons could fill whole bands, but these overlap the next by at least 1.87 eV."]}, "run_times": {"relaxation_and_ground_state": ["The learned potential PET-MAD, first guess at the structure, which DFT may not use (8 atoms): 11 s on 4 vCPUs (Intel Xeon).", "r²SCAN single point, 7 runs (8 atoms): from 10 s (192 k-points, light settings) to 23 s (540 k-points) on 4 vCPUs (AMD EPYC), summing to 1.8 min.", "r²SCAN single point, 3 runs (16 atoms, spin-polarised, light settings): from 10 s (96 k-points) to 21 s (128 k-points) on 16 vCPUs (AMD EPYC), summing to 45 s.", "r²SCAN relaxation, 2 runs (8 atoms): 12 s (288 k-points, 5 steps) and 12 s (540 k-points, 3 steps) on 16 vCPUs (AMD EPYC).", "r²SCAN single point with band energies (8 atoms, 288 k-points, bands at 228 k-points): 14 s on 16 vCPUs (AMD EPYC).", "Together these used 30 vCPU-minutes."]}}